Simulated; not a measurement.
{"formula": "ZnSc2S4", "space_group": "Pnma", "property": "spin–orbit splittings at the band edges", "method": {"name": "r²SCAN with spin–orbit coupling", "program": "dft", "known_error": "In our tests on 11 semiconductors with no atom heavier than tellurium, r²SCAN's split-off energies were typically 5% under the measured ones (in Carrier and Wei, arXiv:cond-mat/0403409), while its gaps are usually too narrow, and its spin splittings have had only one test against measurement (Sakano et al., arXiv:1205.3005)."}, "notes": ["The bands, and so the gap, were made self-consistent with spin–orbit coupling, with no atom moved.", "The crystal has an inversion, which with time reversal keeps every level twofold, so no band's spins are split.", "The remaining notes are on the crystal's structure and ground state.", "The gap in r²SCAN is typically 20 to 30% too narrow, by our tests."], "caution": "The crystal's structure or ground state is in some doubt; see the notes after the results.", "structure": {"cell": {"a": 12.806, "b": 7.418, "c": 6.104}, "sites": [["Zn", "4c", 0.0909, 0.25, 0.4133], ["Sc", "4a", 0, 0, 0], ["Sc", "4c", 0.2619, 0.25, 0.0029], ["S", "4c", 0.0895, 0.25, 0.7842], ["S", "4c", 0.4246, 0.25, 0.2501], ["S", "8d", 0.1686, 0.0037, 0.2393]], "relaxed_in": "r²SCAN", "starting_structure": "a guess, made by putting other elements into another crystal's structure, and relaxing or resizing it with learned potentials"}, "values": {"r²SCAN_gap_without_the_coupling_eV": 1.98, "r²SCAN_gap_with_the_coupling_eV": 1.96, "valence_top_at": "Γ", "conduction_bottom_at": "Γ", "valence_split_off_energy_eV": 0.088, "valence_spin_splitting_meV": 0, "valence_spin_splitting_coefficient_α_eV_Å": 0, "conduction_spin_splitting_meV": 0, "conduction_spin_splitting_coefficient_α_eV_Å": 0}, "measured": ["Measured on ZnSc2S4 (spinel, Fd-3m): band gap 2.1 eV."], "ground_state": {"method": "r²SCAN", "program": "dft", "energy_above_hull_meV_per_atom": 29, "magnetic_order": "none"}, "notes_on_the_results": {"notes": ["Without the coupling, the valence edge at Γ has three levels within 128 meV. With it, the second pair of levels there lies 51 meV lower than the first, and the third 164 meV lower. That fits one threefold level which the crystal field has split, with a split-off energy of 88 meV, though the levels' orbitals weren't examined.", "Without the coupling, the conduction edge isn't a threefold level that lies clear of the other bands, so it gets no split-off energy.", "The remaining notes are on the crystal's structure and ground state.", "Another structure of this formula, one from the Materials Project in space group Fd-3m, lies 26 meV per atom below the crystal."]}, "run_times": {"this_property": ["r²SCAN+SOC single point with band energies (28 atoms, 18 k-points, with a search for the band edges over many further k-points): 24 s on 16 vCPUs (AMD EPYC)."]}}